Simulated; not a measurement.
{"formula": "Fe5Al3", "space_group": "Im-3m", "property": "optical response and colour of a metal", "method": {"name": "r²SCAN", "program": "dft", "known_error": "In our tests on 21 metals, its reflectance near 633 nm missed the measured one by 4 percentage points in the median, but by 19 to 28 in copper, TiN and AuAl₂, and in an earlier test by 38 in VN."}, "notes": ["The spectrum is that of independent particles, without local fields or spin–orbit coupling. The free electrons' damping isn't calculated, but taken as 0.1 eV. The transitions between bands are smeared by 0.1 eV, and their lifetimes, which would smooth peaks and dips, are left out.", "A reflectance is a flat surface's at normal incidence, and the colour is that of its mirror reflection in daylight. They and ε are means over polarisations. The film is free-standing and has that mean ε, and the sunlight is AM1.5G. The sphere is far smaller than the wavelength, and a value for a range is a mean over photon energy. The dip is the lowest clear local minimum from 390 to 750 nm, and its place is only rough.", "These are the figures of the magnetic order that is given, and can change much with that order. The plasma energy and colour can be far off if the moments are false.", "The lowest plasmon is taken as the first energy at which ε₁ rises through zero with an ε₂ under 2, or under 5 if that zero is sharp. The strongest peak of energy loss can lie far higher. Over 8 eV ε₁ often grazes zero, so the plasmon can be many eV wide, and another zero could have counted. Its energy hasn't been tested against measurement.", "The remaining notes are on the crystal's structure and ground state.", "r²SCAN puts the magnetic metals Cr, Fe and Co too low in energy beside many of their compounds, so one that has been made can seem unstable, most of all where that element is among its competing phases.", "r²SCAN can give a metal moments that are too large, or that the real one lacks, and can choose the wrong order."], "caution": "The crystal's structure or ground state is in some doubt; see the notes after the results.", "structure": {"cell": {"a": 5.845}, "sites": [["Fe", "2a", 0, 0, 0], ["Fe", "8c", 0.25, 0.25, 0.25], ["Al", "6b", 0, 0.5, 0.5]], "relaxed_in": "r²SCAN", "starting_structure": "a calculated one from the Alexandria database"}, "values": {"unscreened_plasma_energy_of_free_electrons_eV": 5.11, "lowest_plasmon_eV": 18.62, "interband_onset_eV": null, "reflectance_percent": {"450 nm": 44, "550 nm": 47, "633 nm": 51, "650 nm": 53}, "permittivity_at_633_nm": {"ε1": -2.8, "ε2": 13}, "dip_in_reflectance": {"wavelength_nm": 440, "reflectance_percent": 43}, "interband_ε2": {"0.5 eV": 92, "0.75 eV": 44, "1 eV": 22, "1.25 eV": 17, "1.5 eV": 13, "2 eV": 12, "3 eV": 13, "5 eV": 6.2}, "plasmonic_quality_−ε1/ε2_at_633_nm": 0.22, "colour_CIELAB": {"L*": 75, "a*": 2, "b*": 4, "C*": 4}, "sunlight_absorbed_by_an_opaque_piece_percent": 38, "daylight_through_a_10_nm_film_percent": 34, "absorption_of_a_small_sphere_in_water_um2_per_um3": {"400 to 700 nm": 19, "700 to 1350 nm": 6.8}, "mean_interband_ε2_from_800_to_2500_nm": 32}, "ground_state": {"method": "r²SCAN", "program": "dft", "energy_above_hull_meV_per_atom": 101, "magnetic_order": "ferromagnetic"}, "notes_on_the_results": {"notes": ["The mean ε₁ first rises through zero at 2.40 eV, but with an ε₂ of 12 that is too damped to count as a plasmon. The lowest zero that is sharp, or has little loss, is the plasmon at 18.62 eV.", "Up to 8 eV, the mean ε₂ of the transitions between bands has local peaks of 8.4 at 6.0 eV and 8.3 at 7.4 eV. It is already over 1 at 0.3 eV, the lowest energy that is looked at, so no onset is given. A clear window, in which it stays under 1 just above the plasmon, is looked for only where the plasmon lies under 5 eV.", "The absorption of a small sphere of it in water has no strong, clear peak between 0.5 and 5 eV, but rises to 65 μm² per μm³ by 5 eV. The sphere's plasmon needs ε₁ near −3.5 and a small ε₂.", "The remaining notes are on the crystal's structure and ground state.", "Another structure of this formula, one built by analogy with a form of Ni₅Al₃, in space group Cmmm, lies 52 meV per atom below the crystal."]}, "run_times": {"this_property": ["r²SCAN single point with independent-particle optics (8 atoms, 10×10×10 k-mesh, 58 empty bands, spin-polarised): 5.4 min on 4 vCPUs (AMD EPYC)."]}}